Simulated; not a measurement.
{"material": "amorphous SiO₂/largely crystalline HfO₂ with an oxide layer of 50% Nb and 50% W", "family": "dipole layers between amorphous silica and largely crystalline hafnia", "design": {"dopant": "W", "codopant": "Nb", "share": 50}, "added_cations_1e14_per_cm2": {"Nb": 3.63, "W": 3.63}, "method": "Learned potentials made this structure. NEP89 quenched the two films, and PET-MAD relaxed them, and then, with every mass set to 25 u, melted the middle of the stack at 5000 K, held it at 3200 K for 4.5 ps, cooled it to 1400 K in 9 ps and then to 100 K, and relaxed it. r²SCAN at 500 eV (PAW, Γ point, dipole correction) then relaxed it for up to 12 steps, towards 0.12 eV/Å. Atoms tagged 0 stayed where the potentials put them, and those tagged 2 moved as one body. The undoped stacks' and crystalline oxides' values were calculated beforehand in the DFT code, with the same PAW files. A threshold shift is the vacuum step of a blank, which is the same stack with a layer of HfO₂, less this stack's.", "check_against_measurements": "This method missed its check: for six elements, differences between mean shifts were 0.32 V off, where 0.25 was allowed and predicting no change gives 0.44. That supports a large change's direction, and not its size. The other quantities are unchecked. No measured shift was compared for Nb. No measured shift was compared for W.", "limits": "There is no silicon channel, gate metal or fixed charge, and the layer was put at the interface by hand. The potentials have no explicit long-range electrostatics. PET-MAD's energies favour large dipoles more than r²SCAN's do, so it probably exaggerates differences between layers. The slab's free faces can set its gap. The melt's height is fixed by an assumed volume for each oxide, which the added thickness mostly repeats.", "note": "This is one small glass. Its step scatters from glass to glass by 0.6 to 1.2 V, depending on the layer, so only the mean of many is a prediction. A state's shares are as the DFT code divides it among the atoms, and another division would give other shares.", "zero_of_the_shifts": "The blank only adds HfO₂ to HfO₂, which should shift nothing, yet its vacuum step lies 0.26 ± 0.05 V from that of the stack with no layer, for an unknown cause. So the zero of these shifts is unsure by about that much, and those from the blank were mostly more negative than the measured ones. This layer's mean shift is negative from the blank and positive from the stack with no layer, so the calculation doesn't show which way it moves a threshold.", "threshold_shift_of_all_cells_V": {"mean": -0.251, "standard_error": 0.067, "cells": 125, "mean_from_the_stack_with_no_layer": 0.015}, "r2SCAN": {"vacuum_step_hafnia_less_silica_eV": -0.807, "slab_gap_eV": 3.228, "highest_filled_state_shares": {"Si": 0.0, "O": 0.93, "Hf": 0.06, "W": 0.0, "Nb": 0.01}, "lowest_empty_state_shares": {"Si": 0.0, "O": 0.37, "Hf": 0.07, "W": 0.29, "Nb": 0.26}, "threshold_shift_V": -1.285, "largest_force_left_eV_per_angstrom": 0.096, "dopants": {"Nb": {"effective_coordination_number": 4.74, "oxygen_bond_angstrom": 1.918, "share_of_its_oxygens_on_Si": 0.1, "share_of_its_oxygens_on_Hf": 0.71}, "W": {"effective_coordination_number": 3.89, "oxygen_bond_angstrom": 1.776, "share_of_its_oxygens_on_Si": 0.19, "share_of_its_oxygens_on_Hf": 0.38}}, "Si_O_Si_bridges": 44, "oxygens_on_one_Si": 8, "O_O_bonds": 0}, "structure_from_the_learned_potentials": {"cell_angstrom": [10.5, 10.5, 30.0], "elements": "Si O Si Si Si O O O O Si O O Si O O O O O Si O O Si O O Si Si O Si O Si O O O O Si O O Si O Si O O O Si Si O Si Si Si O Si O O O Si O O O O O O O O Si O O O O O Si O O O Hf Hf Hf Hf Hf Hf O Hf O Hf O O O O O Hf Hf O O O O Hf O O O Hf O O O O O Hf O O O O Hf Hf Hf Hf O O O O O O O O Hf O Hf O O O Hf O O O O Hf O O O O Hf O Hf O O Hf O O O O O W W O O O O Nb W O O O O Nb O O Nb O Nb O O W O O O O O", "tags": "111101100011101111100011001001100010010001111001001111000110010000110111121221211111212122211222211112121211212212112211112112211122112222221222111111111111111111111111111111", "positions_angstrom": [[8.822, 8.654, 11.723], [0.602, 9.806, 13.933], [6.286, 8.82, 13.218], [2.43, 7.512, 9.433], [8.864, 7.868, 6.273], [10.406, 2.443, 12.06], [1.615, 6.669, 10.576], [5.533, 2.681, 6.61], [7.373, 4.471, 5.97], [2.384, 2.802, 8.826], [2.891, 10.115, 12.543], [9.315, 3.794, 10.193], [5.976, 5.678, 11.127], [10.433, 10.126, 8.501], [4.854, 10.466, 10.588], [9.189, 1.319, 9.779], [8.988, 10.202, 12.117], [3.395, 1.826, 9.613], [7.827, 7.363, 9.324], [9.747, 3.645, 5.322], [7.304, 3.575, 8.415], [9.928, 2.061, 5.702], [5.493, 6.036, 12.613], [2.011, 7.729, 13.086], [4.35, 5.27, 8.73], [6.373, 3.944, 7.121], [2.98, 8.782, 10.274], [0.784, 9.171, 7.489], [3.167, 4.187, 8.611], [1.015, 6.938, 12.062], [0.802, 5.429, 12.681], [6.188, 0.344, 5.592], [8.029, 0.079, 7.437], [1.421, 7.861, 8.175], [10.144, 2.465, 10.443], [2.064, 2.247, 7.363], [4.922, 0.519, 7.944], [6.432, 2.781, 11.449], [10.311, 8.581, 6.352], [8.949, 4.845, 6.103], [3.718, 6.763, 8.81], [2.832, 9.372, 15.167], [7.58, 8.057, 12.574], [8.587, 4.496, 8.977], [4.824, 1.117, 9.482], [1.906, 10.106, 6.806], [2.13, 1.106, 6.229], [8.098, 0.694, 13.065], [5.07, 1.144, 6.444], [5.334, 5.141, 7.462], [3.897, 9.483, 11.413], [4.981, 8.644, 12.262], [5.99, 2.11, 10.031], [8.539, 5.968, 9.61], [7.746, 10.481, 5.831], [3.649, 1.097, 5.646], [9.071, 6.394, 5.598], [6.412, 6.945, 10.106], [6.92, 4.323, 11.296], [9.815, 1.931, 7.331], [0.899, 1.515, 5.231], [5.088, 2.654, 12.437], [9.45, 4.824, 7.66], [9.256, 0.728, 8.27], [8.181, 7.773, 7.758], [7.981, 8.925, 5.392], [4.83, 4.968, 10.229], [7.603, 1.971, 12.202], [8.751, 1.072, 5.114], [2.131, 9.252, 13.725], [8.466, 8.592, 10.143], [1.054, 2.722, 9.715], [1.107, 0.98, 16.172], [7.013, 9.117, 24.457], [5.288, 6.235, 14.628], [8.763, 6.533, 23.358], [5.26, 1.281, 23.355], [3.701, 3.982, 20.93], [5.261, 6.531, 23.359], [0.171, 5.596, 18.769], [6.911, 5.351, 20.747], [6.253, 2.648, 15.598], [0.254, 4.355, 17.064], [5.65, 3.83, 20.861], [1.76, 10.412, 24.826], [3.591, 1.593, 14.972], [0.016, 5.124, 22.878], [1.761, 6.404, 21.259], [0.012, 9.12, 24.458], [1.761, 6.531, 23.362], [0.008, 10.374, 22.873], [1.444, 3.712, 20.647], [8.676, 9.251, 21.063], [3.509, 10.369, 22.871], [0.012, 3.868, 24.459], [7.012, 2.394, 23.067], [1.759, 2.718, 24.883], [5.34, 0.86, 21.289], [0.131, 9.705, 20.768], [5.913, 8.128, 14.615], [8.097, 1.268, 20.98], [8.763, 7.969, 24.885], [2.552, 0.344, 18.55], [5.261, 10.41, 24.828], [6.87, 9.994, 20.823], [0.012, 7.65, 23.067], [8.908, 3.808, 20.454], [9.052, 1.074, 14.319], [8.759, 10.41, 24.832], [3.438, 7.439, 20.389], [8.763, 1.282, 23.357], [3.512, 9.117, 24.456], [1.544, 2.115, 19.339], [1.761, 7.971, 24.886], [4.839, 9.024, 20.281], [6.974, 7.701, 17.283], [7.013, 10.367, 22.872], [3.511, 7.644, 23.07], [5.297, 6.539, 21.236], [4.169, 6.44, 16.295], [0.042, 8.31, 19.392], [3.545, 0.156, 20.599], [0.011, 2.402, 23.064], [3.158, 0.298, 16.582], [3.653, 5.405, 19.532], [7.012, 7.644, 23.068], [8.758, 5.16, 24.829], [0.607, 7.465, 17.779], [10.252, 0.845, 19.631], [1.694, 0.972, 21.206], [5.262, 2.718, 24.882], [3.508, 5.117, 22.876], [0.088, 5.282, 20.731], [4.99, 4.347, 17.5], [7.009, 5.118, 22.874], [3.51, 2.395, 23.068], [5.259, 5.159, 24.832], [3.51, 3.866, 24.459], [8.763, 2.718, 24.885], [1.759, 1.283, 23.354], [1.591, 5.907, 16.594], [5.262, 7.969, 24.882], [7.012, 3.866, 24.457], [1.761, 5.161, 24.838], [5.083, 9.843, 16.705], [4.092, 4.417, 14.536], [2.27, 3.084, 12.988], [8.928, 4.35, 13.434], [5.821, 2.795, 17.254], [0.04, 3.873, 13.31], [7.227, 2.323, 18.395], [6.851, 5.549, 15.489], [2.642, 7.329, 18.454], [8.173, 10.088, 16.211], [3.203, 5.518, 17.584], [6.784, 9.431, 17.117], [7.216, 5.571, 18.79], [0.124, 8.998, 16.551], [10.344, 2.821, 18.358], [2.181, 3.737, 17.757], [7.893, 5.746, 17.041], [8.775, 6.218, 21.267], [2.232, 9.011, 20.796], [10.256, 10.47, 15.484], [0.463, 3.668, 15.041], [8.775, 2.233, 19.535], [3.52, 2.265, 19.988], [8.686, 4.095, 16.907], [3.812, 2.871, 13.746], [9.543, 6.533, 16.716], [4.51, 1.658, 17.464], [10.124, 7.74, 11.992], [7.045, 10.104, 18.756], [6.733, 10.369, 13.46]]}, "structure_after_r2SCAN": {"cell_angstrom": [10.5, 10.5, 30.0], "elements": "Si O Si Si Si O O O O Si O O Si O O O O O Si O O Si O O Si Si O Si O Si O O O O Si O O Si O Si O O O Si Si O Si Si Si O Si O O O Si O O O O O O O O Si O O O O O Si O O O Hf Hf Hf Hf Hf Hf O Hf O Hf O O O O O Hf Hf O O O O Hf O O O Hf O O O O O Hf O O O O Hf Hf Hf Hf O O O O O O O O Hf O Hf O O O Hf O O O O Hf O O O O Hf O Hf O O Hf O O O O O W W O O O O Nb W O O O O Nb O O Nb O Nb O O W O O O O O", "tags": "111101100011101111100011001001100010010001111001001111000110010000110111121221211111212122211222211112121211212212112211112112211122112222221222111111111111111111111111111111", "positions_angstrom": [[8.824, 8.638, 11.69], [0.596, 9.811, 13.788], [6.297, 8.803, 13.188], [2.428, 7.503, 9.415], [8.864, 7.868, 6.273], [10.409, 2.338, 12.004], [1.594, 6.632, 10.506], [5.533, 2.681, 6.61], [7.373, 4.471, 5.97], [2.384, 2.802, 8.826], [2.878, 10.132, 12.451], [9.329, 3.783, 10.186], [5.984, 5.663, 11.09], [10.433, 10.126, 8.501], [4.882, 10.44, 10.556], [9.156, 1.31, 9.766], [8.985, 10.182, 12.081], [3.397, 1.823, 9.615], [7.833, 7.353, 9.31], [9.747, 3.645, 5.322], [7.304, 3.575, 8.415], [9.928, 2.061, 5.702], [5.454, 6.052, 12.539], [2.012, 7.71, 12.957], [4.35, 5.27, 8.73], [6.373, 3.944, 7.121], [2.993, 8.764, 10.248], [0.784, 9.171, 7.489], [3.167, 4.187, 8.611], [0.998, 6.894, 11.99], [0.822, 5.394, 12.611], [6.188, 0.344, 5.592], [8.029, 0.079, 7.437], [1.421, 7.861, 8.175], [10.139, 2.434, 10.404], [2.064, 2.247, 7.363], [4.922, 0.519, 7.944], [6.448, 2.772, 11.414], [10.311, 8.581, 6.352], [8.949, 4.845, 6.103], [3.718, 6.763, 8.81], [2.838, 9.24, 15.005], [7.581, 8.039, 12.532], [8.59, 4.493, 8.978], [4.827, 1.114, 9.476], [1.906, 10.106, 6.806], [2.13, 1.106, 6.229], [8.088, 0.68, 13.017], [5.07, 1.144, 6.444], [5.334, 5.141, 7.462], [3.913, 9.47, 11.378], [4.966, 8.632, 12.268], [6.0, 2.109, 9.993], [8.558, 5.965, 9.616], [7.746, 10.481, 5.831], [3.649, 1.097, 5.646], [9.071, 6.394, 5.598], [6.41, 6.924, 10.058], [6.934, 4.318, 11.274], [9.815, 1.931, 7.331], [0.899, 1.515, 5.231], [5.117, 2.622, 12.389], [9.45, 4.824, 7.66], [9.256, 0.728, 8.27], [8.181, 7.773, 7.758], [7.981, 8.925, 5.392], [4.842, 4.935, 10.209], [7.628, 1.955, 12.132], [8.751, 1.072, 5.114], [2.102, 9.229, 13.587], [8.458, 8.592, 10.115], [1.042, 2.715, 9.686], [1.051, 0.835, 16.126], [6.905, 8.811, 24.182], [5.23, 6.201, 14.546], [8.655, 6.227, 23.083], [5.153, 0.975, 23.08], [3.602, 3.696, 20.68], [5.153, 6.224, 23.084], [0.093, 5.374, 18.514], [6.816, 5.049, 20.474], [6.061, 2.447, 15.287], [0.212, 4.119, 16.861], [5.545, 3.536, 20.566], [1.652, 10.106, 24.551], [3.452, 1.541, 14.839], [-0.092, 4.818, 22.603], [1.644, 6.117, 20.992], [-0.096, 8.814, 24.182], [1.653, 6.225, 23.087], [-0.1, 10.068, 22.598], [1.347, 3.431, 20.389], [8.576, 8.958, 20.792], [3.402, 10.063, 22.596], [-0.096, 3.562, 24.184], [6.905, 2.088, 22.792], [1.651, 2.412, 24.608], [5.252, 0.568, 21.016], [0.025, 9.428, 20.495], [5.998, 8.09, 14.601], [8.014, 0.976, 20.715], [8.655, 7.663, 24.61], [2.517, 0.069, 18.334], [5.153, 10.104, 24.553], [6.774, 9.696, 20.55], [-0.095, 7.344, 22.792], [8.805, 3.516, 20.217], [9.028, 1.057, 14.271], [8.652, 10.104, 24.557], [3.331, 7.165, 20.154], [8.655, 0.976, 23.082], [3.404, 8.811, 24.181], [1.446, 1.838, 19.096], [1.654, 7.665, 24.611], [4.742, 8.737, 20.017], [6.914, 7.437, 17.094], [6.906, 10.061, 22.597], [3.403, 7.338, 22.795], [5.208, 6.239, 20.964], [4.131, 6.356, 16.194], [-0.069, 8.09, 19.08], [3.453, -0.134, 20.344], [-0.097, 2.096, 22.789], [3.144, 0.15, 16.412], [3.542, 5.137, 19.289], [6.905, 7.338, 22.793], [8.651, 4.854, 24.554], [0.555, 7.252, 17.493], [10.159, 0.561, 19.326], [1.573, 0.678, 20.93], [5.154, 2.412, 24.606], [3.4, 4.811, 22.601], [-0.018, 4.99, 20.466], [4.911, 4.142, 17.239], [6.901, 4.812, 22.598], [3.403, 2.089, 22.793], [5.152, 4.853, 24.556], [3.402, 3.56, 24.184], [8.655, 2.412, 24.61], [1.651, 0.977, 23.079], [1.541, 5.674, 16.344], [5.154, 7.663, 24.607], [6.904, 3.56, 24.182], [1.654, 4.855, 24.563], [5.025, 9.672, 16.524], [4.02, 4.386, 14.419], [2.307, 3.062, 12.767], [8.966, 4.287, 13.357], [5.781, 2.615, 16.981], [0.072, 3.805, 13.181], [7.218, 2.079, 18.049], [6.765, 5.346, 15.257], [2.54, 7.086, 18.235], [8.135, 9.849, 15.98], [3.135, 5.294, 17.366], [6.724, 9.163, 16.844], [7.175, 5.23, 18.514], [0.123, 8.798, 16.272], [10.253, 2.616, 18.159], [2.124, 3.494, 17.522], [7.865, 5.514, 16.785], [8.673, 5.925, 20.991], [2.122, 8.726, 20.551], [10.214, 10.362, 15.371], [0.536, 3.466, 14.858], [8.691, 1.95, 19.28], [3.411, 1.98, 19.768], [8.66, 3.868, 16.563], [3.785, 2.825, 13.64], [9.487, 6.339, 16.444], [4.5, 1.476, 17.311], [10.109, 7.698, 11.937], [6.984, 9.838, 18.481], [6.715, 10.36, 13.387]]}, "run_times": ["melt and quench of 2 cells with the learned potential PET-MAD, 64 runs (174 atoms): 2,181 to 5,642 s each on 4 vCPUs (AMD EPYC, Intel Xeon).", "r²SCAN relaxation, 128 runs (174 atoms): 111 to 949 s each on 16 vCPUs (AMD EPYC, Intel Xeon).", "HSE06 single point, 4 runs (174 atoms): 442 to 530 s each on 16 vCPUs (AMD EPYC)."]}